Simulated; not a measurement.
{"formula": "Ca2FeReO6", "space_group": "P2_1/c", "property": "surface energy and work function", "of": {"face": "(0 1 0)", "termination": "half a plane of O, with half a plane of O at 0.50 Å, Ca at 1.32 Å, O at 1.47 Å, FeRe at 1.61 Å, O at 1.75 Å, Ca at 1.89 Å, 2 O at 2.74 Å, 2 O at 3.24 Å and Ca at 4.09 Å beneath it as cut"}, "method": {"name": "r²SCAN on a slab", "program": "dft", "known_error": "In our r²SCAN tests on four faces of Fe and Ni, work functions were 0.25 to 1.0 eV too low, and Fe's mean surface energy matched measurement; other magnets' are untested."}, "notes": ["The slab was started in the crystal's magnetic order, and no other was tried at the face.", "The surface stress is rough: in our test on one face of a metal, it went from 0.8 to 1.9 N/m with the mesh and the thickness.", "The moments are sizes, for each element's outermost atoms, however deep those lie. Each is within a sphere whose radius is about 0.4 of its atom's shortest bond, so a change in that bond at the face changes the value by that alone.", "The cut isn't flat, but goes round some atoms.", "The cut breaks 19.4 Ca–O (2.35 to 2.69 Å) and 9.7 Fe–O (2.03 to 2.04 Å) bonds per nm², for the two new faces together.", "The slab's atoms weren't shaken in DFT, so any distortion that orders the orbitals at the face may have been missed. In our tests with a U on six faces whose ions have a choice of orbitals, shaking lowered two surface energies, by 12 and 23%.", "The slab is bare and stoichiometric. A learned potential (PET-OMat) chose its cut and starting positions, from which r²SCAN relaxed it. A reconstruction may have been missed, and no other thickness was tried.", "The values leave out spin–orbit coupling.", "The remaining notes are on the crystal's structure and ground state.", "Without a U, r²SCAN can turn an insulating oxide or halide with moments into a metal.", "The magnetic orders were compared without spin–orbit coupling, which is strong on Re, and can change which is lowest.", "r²SCAN can give a metal moments that are too large, or that the real one lacks, and can choose the wrong order."], "caution": "Some of these results are doubtful; see the notes after them.", "structure": {"cell": {"a": 5.372, "b": 5.546, "c": 9.341, "beta": 124.94}, "sites": [["Ca", "4e", 0.2363, 0.0519, 0.7489], ["Fe", "2a", 0, 0, 0], ["Re", "2d", 0.5, 0, 0.5], ["O", "4e", 0.1646, 0.1995, 0.4558], ["O", "4e", 0.2572, 0.7103, 0.4537], ["O", "4e", 0.3413, 0.0252, 0.2558]], "relaxed_in": "r²SCAN", "starting_structure": "a calculated one from the Materials Project", "slab": {"atoms": 40, "thickness_A": 11.1, "surface_cell": {"a": 5.37, "b": 7.66, "gamma": 90.2}}}, "values": {"surface_energy_J_per_m2": 1.02, "work_function_eV": null, "tensile_surface_stress_averaged_over_directions_N_per_m": 0.1, "outer_atoms_move_out_from_slab_middle_A": {"O": -0.17}, "moment_within_spheres_of_topmost_atoms_μB": {"Fe": 3.36, "Re": 0.29}, "their_moment_within_spheres_in_the_crystal_μB": {"Fe": 3.73, "Re": 0.7}}, "ground_state": {"method": "r²SCAN", "program": "dft", "energy_above_hull_meV_per_atom": 0, "magnetic_order": "ferrimagnetic"}, "notes_on_the_results": {"notes": ["The crystal has next to no gap, but the slab has one of 0.26 eV, and its Fermi level is taken at the middle of that. So its levels are unreliable, and aren't given as values.", "In r²SCAN+U (U = 2.5 eV on Fe) the crystal has a gap of 0.14 eV. Here it's relaxed and cut without the U, which our slabs keep only for closed shells, or for magnets with a clear gap. The slab's d or f electrons may still have settled in other orbitals than the crystal's, which isn't checked directly."]}, "run_times": {"this_property": ["The learned potential PET-OMat, first guess at the structure, which DFT may not use (20 atoms): 7 s on 4 vCPUs (Intel Xeon).", "The learned potential PET-OMat, screening and relaxations of candidate slabs, 3 runs (at most 96 atoms): from 1.8 min (1 face) to 5.0 min (14 faces) on 16 vCPUs, summing to 9.1 min.", "r²SCAN relaxation in a fixed cell (40 atoms, 35 k-points, spin-polarised, cell with vacuum, 8 steps): 10 s on one H100 GPU.", "r²SCAN relaxation in a fixed cell, 2 runs (40 atoms, spin-polarised, cell with vacuum, 7 steps): 4.9 min (35 k-points) and 7.3 min (49 k-points) on 16 vCPUs (Intel Xeon).", "r²SCAN single point, 6 runs (spin-polarised): from 53 s (20 atoms, 1,056 k-points) to 7.2 min (40 atoms, 110 k-points, cell with vacuum) on 16 vCPUs, summing to 21 min.", "r²SCAN single point with band energies, 2 runs (40 atoms, spin-polarised, cell with vacuum): 6.9 min (80 k-points, bands at 22 k-points) and 8.0 min (88 k-points, bands at 29 k-points) on 16 vCPUs (Intel Xeon).", "Together these used 15 vCPU-hours and 10 s of an H100.", "These runs were for 3 cuts of its faces together."]}}